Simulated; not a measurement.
{"formula": "Sc6C2Bi3", "space_group": "I4/mmm", "property": "orbital make-up of the electronic states", "method": {"name": "r²SCAN, with Löwdin's projections of the states", "program": "our DFT code", "known_error": "In our tests on 61 crystals, our DFT code and VASP agreed within 0.05 eV on a centre and 1 point on a share nine times in ten, but another choice of orbitals often changes a share by 10 to 60% of itself, and typically moves a centre by 0.1 eV, or by 0.3 for an early metal's d and 0.7 for a metal's p."}, "notes": ["Our DFT code projects the states on free atoms' orbitals, made orthogonal by Löwdin's method, and our own script averages over energy, so counts and shares are approximate.", "A shell's centre is the mean energy of the middle 80% of its filled states, over all its element's atoms, and its marks are the means around their 10% and 90% points. Its count includes its share of the bonds, so a formally empty shell has one too.", "Energies are from the Fermi level, and states are counted down to −17 eV. A shell may have gaps between its marks, so its centre is a mean and needn't be a level. Weight in a distant band can pull a mark far out, and the centre too.", "Densities of states are of both spins, and are converged to about 5%, except beside narrow peaks and in dips. Those at the Fermi level are averaged over about 0.1 eV, so beside a steep edge they take in its tail.", "The rest of the states lies in shells that aren't named, such as most elements' outer s, or in no orbital, as between the atoms. Most metals' empty p shells aren't projected on, so their neighbours' counts and shares take in part of that weight.", "The d shell of Sc is wide enough to take in part of the neighbours' states, so its weight in the filled states and at the Fermi level can be too high.", "These states are calculated without spin–orbit coupling, which would split Bi 6p."], "structure": {"cell": {"a": 4.464, "c": 24.074}, "sites": [["Sc", "4e", 0, 0, 0.3127], ["Sc", "8g", 0, 0.5, 0.0862], ["C", "4e", 0, 0, 0.3999], ["Bi", "2a", 0, 0, 0], ["Bi", "4e", 0, 0, 0.1836]], "relaxed_in": "r²SCAN", "starting_structure": "a calculated one from the Alexandria database"}, "values": {"filled_shells": {"Sc 3d": {"electrons_per_atom": 1.8, "centre_eV": null, "lower_mark_eV": null, "upper_mark_eV": -0.8}, "C 2p": {"electrons_per_atom": 3.5, "centre_eV": -2.6, "lower_mark_eV": -4.2, "upper_mark_eV": -1.4}, "Bi 6s": {"electrons_per_atom": 1.7, "centre_eV": -11.57, "lower_mark_eV": -12.0, "upper_mark_eV": -10.5}, "Bi 6p": {"electrons_per_atom": 4.0, "centre_eV": -3.09, "lower_mark_eV": -4.6, "upper_mark_eV": -1.8}}, "states_at_the_fermi_level_per_eV_per_atom": 0.37, "mean_states_per_eV_per_atom_in_ranges_from_the_fermi_level": {"−1.5 to 0 eV": 0.21, "−0.3 to 0 eV": 0.28, "0 to 0.3 eV": 0.41, "0 to 1.5 eV": 0.9}, "shares_at_the_fermi_level_percent": {"Sc 3d": 83, "Bi 6p": 6, "C 2p": 4, "Bi 6s": 1, "the rest": 6}, "states_at_the_fermi_level_per_eV_per_atom_of_its_element": {"Sc 3d": 0.56, "C 2p": 0.072, "Bi 6s": 0.008, "Bi 6p": 0.084}}, "ground_state": {"method": "r²SCAN", "program": "our DFT code", "energy_above_hull_meV_per_atom": 45, "magnetic_order": "none"}, "notes_on_the_results": {"notes": ["Part of Sc 3d lies far down, among the s bands, which pull its lower mark down to −7.3 eV, and can pull its centre too, which comes out at −2.64 eV, so neither is given as a value.", "Within 1.5 eV of the Fermi level the density of states, per eV and atom and averaged over about 0.1 eV, is highest (1.48) at +1.20 eV. Within 1.5 eV of the Fermi level it is lowest (0.048) at −0.45 eV."]}, "run_times": {"this_property": ["Our DFT code, r²SCAN single point with density of states (11 atoms, 8×8×8 k-mesh, 15×15×15 k-mesh for the density of states): 35 s on 16 vCPUs (AMD EPYC)."]}}